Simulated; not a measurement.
{"formula": "Ba2AlSi", "space_group": "Amm2", "property": "relaxed structure and formation energy", "method": {"name": "r²SCAN", "program": "dft", "known_error": "On alloys and other crystals with few anions or none in our tests, it missed measured formation enthalpies by 0.05 eV per atom and volumes by 1.5% on average. Its competing phases and elements may have used any of our builds. Put on one zero, their energies agreed within 0.13 meV per atom in nine of ten, but about one magnetic run in fifty ended in another state."}, "notes": ["A learned potential took the relaxation's first steps, and DFT finished it. No distortion of lower symmetry was looked for, except any that an order of spins or orbitals brings, so the crystal may be unstable against one.", "The hull is built from a list of measured and predicted phases of these elements, in the same method. Most of those were relaxed by a learned potential and then loosely by DFT, which in a few left the potential's cell as it was.", "The states at the Fermi level are averaged over about 0.1 eV.", "A label such as Ba1 counts that element's sites, in the structure's order.", "The formation energy is relative to bcc Ba, fcc Al and diamond Si.", "Our list of phases has no other structure of this formula, so none was compared."], "caution": "Some of these results are doubtful; see the notes after them.", "values": {"formation_energy_eV_per_atom": -0.394, "energy_above_hull_meV_per_atom": 34, "cohesive_energy_eV_per_atom": 3.48, "band_gap_eV": 0.0, "states_at_fermi_level_per_eV_per_atom": 0.36, "unenhanced_sommerfeld_coefficient_mJ_per_K2_per_mol_of_atoms": 0.84, "density_g_per_cm3": 3.94, "volume_Å3_per_atom": 34.78, "magnetic_order": "ferromagnetic", "kind_of_order_is_decided_in_this_method": false, "net_moment_μB_per_formula_unit": 0.76, "dimensions_of_bonding": 3, "is_polar": true, "nearest_neighbours_Å": {"Al–Si": 2.59, "Ba–Si": 3.49, "Ba–Al": 3.52}, "neighbours": {"Ba1": "4 Si at 3.49 Å, 3 Al (2 at 3.52 and 1 at 3.89 Å) and 8 Ba (2 at 4.16, 2 at 4.33 and 4 at 4.34 Å)", "Ba2": "4 Al at 3.52 Å, 3 Si (2 at 3.60 and 1 at 3.78 Å) and 8 Ba (2 at 4.16, 2 at 4.33 and 4 at 4.34 Å)", "Al": "2 Si at 2.59 Å (113° apart) and 7 Ba (6 at 3.52 and 1 at 3.89 Å)", "Si": "2 Al at 2.59 Å (113° apart) and 7 Ba (4 at 3.49, 2 at 3.60 and 1 at 3.78 Å)"}, "lowest_mixture_of_other_formulas": [{"formula": "Ba3Al2Si2", "space_group": "Immm", "share_of_atoms": 0.51, "formation_energy_eV_per_atom": -0.46, "structure_is_from": "the Materials Project"}, {"formula": "Ba2Si", "space_group": "Pnma", "share_of_atoms": 0.312, "formation_energy_eV_per_atom": -0.448, "structure_is_from": "the Materials Project"}, {"formula": "Ba7Al10", "space_group": "R-3m", "share_of_atoms": 0.177, "formation_energy_eV_per_atom": -0.299, "structure_is_from": "the Materials Project"}], "energy_above_that_mixture_meV_per_atom": 34}, "structure": {"cell": {"a": 4.329, "b": 5.08, "c": 12.651}, "sites": [["Ba", "2a", 0, 0, 0], ["Ba", "2b", 0.5, 0, 0.281], ["Al", "2a", 0, 0, 0.6924], ["Si", "2b", 0.5, 0, 0.5799]], "relaxed_in": "r²SCAN", "before_relaxation": {"source": "a calculated one from the Alexandria database", "space_group": "Amm2", "cell": {"a": 4.327, "b": 5.03, "c": 12.855}, "sites": [["Ba", "2a", 0, 0, 0], ["Ba", "2b", 0.5, 0, 0.2835], ["Al", "2a", 0, 0, 0.6909], ["Si", "2b", 0.5, 0, 0.5817]]}}, "notes_on_the_results": {"notes": ["The relaxed crystal is itself among the listed phases, one from Alexandria.", "The magnetic order is undecided, since no order with opposed spins was tried. DFT often gives a metal weak moments that the real one lacks, so this one's may not be real."]}, "run_times": {"relaxation_and_ground_state": ["The learned potential PET-MAD, first guess at the structure, which DFT may not use (4 atoms): 11 s on 4 vCPUs (AMD EPYC).", "r²SCAN single point, 4 runs (4 atoms): from 5 s (80 k-points, spin-polarised) to 7 s (216 k-points, spin-polarised, light settings) on 4 vCPUs, summing to 26 s.", "r²SCAN relaxation, 4 runs (4 atoms): from 13 s (270 k-points, 5 steps) to 1.7 min (1,536 k-points, spin-polarised, 3 steps) on 4 vCPUs (Intel Xeon), summing to 3.0 min.", "r²SCAN single point with band energies, 2 runs (4 atoms, 1,536 k-points, spin-polarised): 41 s (bands at 30 k-points) and 81 s (bands at 257 k-points) on 4 vCPUs (Intel Xeon 6975P-C).", "Together these used 23 vCPU-minutes."]}}